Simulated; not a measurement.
{"formula": "BaCaCo2Fe2O7", "space_group": "P1", "property": "effective masses", "method": {"name": "r²SCAN+U without spin–orbit coupling or phonons, as the bare bands' conductivity masses, averaged over each edge's carriers at 300 K", "program": "The DFT code and BoltzTraP2 26.3.1"}, "notes": ["A carrier's mass is the harmonic mean over directions.", "The distance to the next band is the least at one k-point, among the states within 0.1 eV of the edge.", "The moments are held in their order, which a real crystal may have lost at 300 K. Another order, even of nearly the same energy, can halve or double a heavy mass.", "Values are capped at 50 mₑ. A heavier mass is only rough, and the interpolation's noise can make it far too light.", "These masses can depend strongly on the U, and with the same U two codes differed by a quarter in one of our tests. Real carriers in such a crystal may hop as small polarons, which are left out.", "The remaining notes are on the crystal's structure and ground state.", "In our tests on oxides, the gap in r²SCAN with a U missed measured ones by 0.5 eV on average, and was about as often too wide as too narrow.", "r²SCAN+U can choose the wrong magnetic order, or give one to a crystal that really has none."], "caution": "Some of these results are doubtful; see the notes after them.", "structure": {"cell": {"a": 6.369, "b": 6.377, "c": 10.261, "alpha": 89.72, "beta": 89.83, "gamma": 60.15}, "sites": [["Ba", "1a", 0, 0, 0], ["Ba", "1a", 0.3296, 0.3375, 0.5581], ["Ca", "1a", 0.0006, 0.0026, 0.6562], ["Ca", "1a", 0.3322, 0.3367, 0.1551], ["Co", "1a", 0.0068, 0.5152, 0.8474], ["Co", "1a", 0.324, 0.8702, 0.3483], ["Co", "1a", 0.4734, 0.0132, 0.8468], ["Co", "1a", 0.5143, 0.4771, 0.8452], ["Fe", "1a", 0.6624, 0.6763, 0.5975], ["Fe", "1a", 0.6642, 0.6687, 0.0872], ["Fe", "1a", 0.8165, 0.333, 0.3453], ["Fe", "1a", 0.8656, 0.813, 0.3415], ["O", "1a", 0.1365, 0.2058, 0.3016], ["O", "1a", 0.143, 0.1899, 0.7861], ["O", "1a", 0.185, 0.6762, 0.2886], ["O", "1a", 0.1877, 0.6623, 0.7793], ["O", "1a", 0.3571, 0.8932, 0.5332], ["O", "1a", 0.437, 0.9815, 0.0361], ["O", "1a", 0.5835, 0.4389, 0.0338], ["O", "1a", 0.6579, 0.1523, 0.7786], ["O", "1a", 0.665, 0.6717, 0.7791], ["O", "1a", 0.6741, 0.6663, 0.2781], ["O", "1a", 0.6892, 0.1384, 0.292], ["O", "1a", 0.7602, 0.3676, 0.5253], ["O", "1a", 0.8763, 0.7704, 0.5225], ["O", "1a", 0.9769, 0.5854, 0.0351]], "relaxed_in": "r²SCAN+U (U = 2.3 eV on Co and 2.5 eV on Fe)", "starting_structure": "a calculated one from the Materials Project"}, "values": {"electron_mass_mₑ": "over 50", "electron_masses_by_direction_mₑ": {"at 8° from a": "over 50", "at 8° from the normal to the ac plane": "over 50", "along c": "over 50"}, "electron_density_of_states_mass_mₑ": 18, "effective_density_of_conduction_states_at_300_K_per_cm3": 2e+21, "distance_to_the_next_conduction_band_of_its_spin_eV": 0.11, "hole_mass_mₑ": 15, "hole_masses_by_direction_mₑ": {"along a": 5.2, "normal to the ac plane": "over 50", "along c": "over 50"}, "hole_density_of_states_mass_mₑ": 10, "effective_density_of_valence_states_at_300_K_per_cm3": 7.9e+20, "distance_to_the_next_valence_band_of_its_spin_eV": 0.02}, "ground_state": {"method": "r²SCAN+U", "program": "dft", "energy_above_hull_meV_per_atom": 15, "magnetic_order": "antiferromagnetic"}, "notes_on_the_results": {"notes": ["Electrons: 110 mₑ at 8° from a, 500 at 8° from the normal to the ac plane and 820 along c, with a harmonic mean of 240. Their density-of-states mass, with all bands and valleys, is 18.3 mₑ. At the edge's own wavevector, the next band of its spin lies 0.12 eV higher. Among the states within 0.1 eV of the edge, that vertical distance falls to about 0.11 eV.", "Holes: 5.19 mₑ along a, 190 normal to the ac plane and 4100 along c, with a harmonic mean of 15.1. Their density-of-states mass, with all bands and valleys, is 9.99 mₑ. At the edge's own wavevector, the next band of its spin lies 0.09 eV lower. Among the states within 0.1 eV of the edge, that vertical distance falls to about 0.02 eV.", "The magnetic cell is twice as large as the crystal's primitive cell. That folds the bands, so the next band can be the same one, brought from another wavevector.", "The remaining notes are on the crystal's structure and ground state.", "The crystal's relaxation began in space group Cm with 26 atoms in the primitive cell, and didn't keep that symmetry."], "on_the_method": {"known_error": "We have no test on magnets or on bands as narrow as its electrons' and holes', whose masses depend strongly on the functional and the U, and whose real carriers often hop as small polarons."}}, "run_times": {"this_property": ["r²SCAN+U single point with band energies, 7 runs (52 atoms, 54 k-points, spin-polarised): from 1.9 min (bands at 1 k-point) to 16 min (bands at 160 k-points) on 16 vCPUs, summing to 58 min.", "BoltzTraP2, band interpolation and Boltzmann transport (52 atoms, 24 bands, 150 irreducible k-points): 5 s on 4 vCPUs (AMD EPYC).", "Together these used 16 vCPU-hours."]}}